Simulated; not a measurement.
{"formula": "Li3Pd3Al2", "space_group": "R3m", "property": "orbital make-up of the electronic states", "method": {"name": "r²SCAN, with Löwdin's projections of the states", "program": "our DFT code", "known_error": "In our tests on 61 crystals, our DFT code and VASP agreed within 0.05 eV on a centre and 1 point on a share nine times in ten, but another choice of orbitals often changes a share by 10 to 60% of itself, and typically moves a centre by 0.1 eV, or by 0.3 for an early metal's d and 0.7 for a metal's p."}, "notes": ["Our DFT code projects the states on free atoms' orbitals, made orthogonal by Löwdin's method, and our own script averages over energy, so counts and shares are approximate.", "A shell's centre is the mean energy of the middle 80% of its filled states, over all its element's atoms, and its marks are the means around their 10% and 90% points. Its count includes its share of the bonds, so a formally empty shell has one too.", "Energies are from the Fermi level, and states are counted down to −12 eV, or −17 for Al 3p. A shell may have gaps between its marks, so its centre is a mean and needn't be a level. Weight in a distant band can pull a mark far out, and the centre too.", "Densities of states are of both spins, and are converged to about 5%, except beside narrow peaks and in dips. Those at the Fermi level are averaged over about 0.1 eV, so beside a steep edge they take in its tail.", "The rest of the states lies in shells that aren't named, such as most elements' outer s, or in no orbital, as between the atoms. Most metals' empty p shells aren't projected on, so their neighbours' counts and shares take in part of that weight."], "values": {"filled_shells": {"Pd 4d": {"electrons_per_atom": 9.4, "centre_eV": -3.4, "lower_mark_eV": -4.7, "upper_mark_eV": -2.2}, "Al 3p": {"electrons_per_atom": 2.4, "centre_eV": -2.8, "lower_mark_eV": -5.1, "upper_mark_eV": -0.4}}, "states_at_the_fermi_level_per_eV_per_atom": 0.33, "mean_states_per_eV_per_atom_in_ranges_from_the_fermi_level": {"−1.5 to 0 eV": 0.29, "−0.3 to 0 eV": 0.35, "0 to 0.3 eV": 0.3, "0 to 1.5 eV": 0.27}, "shares_at_the_fermi_level_percent": {"Al 3p": 51, "Pd 4d": 23, "the rest": 27}, "states_at_the_fermi_level_per_eV_per_atom_of_its_element": {"Pd 4d": 0.2, "Al 3p": 0.66}}, "structure": {"cell": {"a": 4.247, "c": 20.993}, "sites": [["Li", "3a", 0, 0, 0], ["Li", "3a", 0, 0, 0.1269], ["Li", "3a", 0, 0, 0.4994], ["Pd", "3a", 0, 0, 0.3754], ["Pd", "3a", 0, 0, 0.624], ["Pd", "3a", 0, 0, 0.8748], ["Al", "3a", 0, 0, 0.2534], ["Al", "3a", 0, 0, 0.747]], "relaxed_in": "r²SCAN", "starting_structure": "a calculated one from the Alexandria database"}, "ground_state": {"method": "r²SCAN", "program": "our DFT code", "energy_above_hull_meV_per_atom": 0, "magnetic_order": "none"}, "notes_on_the_results": {"notes": ["Within 1.5 eV of the Fermi level the density of states, per eV and atom and averaged over about 0.1 eV, is highest (0.35) at −0.20 eV. Within 1.5 eV of the Fermi level it is lowest (0.22) at +0.70 eV."]}, "run_times": {"this_property": ["Our DFT code, r²SCAN single point with density of states (8 atoms, 10×10×10 k-mesh, 18×18×18 k-mesh for the density of states): 34 s on 16 vCPUs (Intel Xeon)."]}}